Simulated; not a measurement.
{"formula": "C12H12CoN4O4", "space_group": "C2/c", "property": "refractive index and optical absorption", "method": {"name": "r²SCAN+rVV10 by independent particles, moved to HSE06's gap, without excitons, local fields, phonons or spin–orbit coupling", "program": "dft", "known_error": "We have no test on magnets, and in our tests on 54 other crystals with direct gaps over 1.2 eV, it missed the refractive index measured below the gap by 3% on average."}, "notes": ["The onsets share the error of HSE06's gap. In our tests on 44 magnetic insulators of 3d metals, HSE06 missed the measured gap, mostly an edge of absorption, by 0.7 eV on average, and was usually too wide.", "The remaining notes are on the crystal's structure and ground state.", "Without a U, the gap in r²SCAN+rVV10 of a compound with moments on an open d shell can be several times too narrow.", "r²SCAN+rVV10 can choose the wrong magnetic order, or give one to a crystal that really has none."], "caution": "Some of these results are doubtful; see the notes after them.", "structure": {"cell": {"a": 15.986, "b": 5.49, "c": 16.132, "beta": 116.48}, "sites": [["Co", "4e", 0, 0.1662, 0.25], ["C", "8f", 0.0008, 0.3328, 0.7026], ["C", "8f", 0.1549, 0.288, 0.5725], ["C", "8f", 0.1966, 0.0383, 0.3995], ["C", "8f", 0.2005, 0.3198, 0.2967], ["C", "8f", 0.2042, 0.1554, 0.655], ["C", "8f", 0.2082, 0.4489, 0.5473], ["O", "8f", 0.002, 0.1292, 0.6676], ["O", "8f", -0.0005, 0.4629, 0.3328], ["N", "8f", 0.0627, 0.2548, 0.5199], ["N", "8f", 0.1489, 0.1704, 0.3221], ["H", "8f", 0.0251, 0.1762, 0.5493], ["H", "8f", 0.0293, 0.3514, 0.4606], ["H", "8f", 0.1546, 0.0774, 0.9204], ["H", "8f", 0.1625, 0.4239, 0.2339], ["H", "8f", 0.1674, 0.0315, 0.6794], ["H", "8f", 0.1752, 0.4458, -0.016]], "relaxed_in": "r²SCAN+rVV10", "starting_structure": "a measured one from the Crystallography Open Database"}, "values": {"refractive_index_at_long_wavelengths": 1.71, "electronic_permittivity": 2.93, "refractive_index_at_589_nm": 1.74, "refractive_index_at_589_nm_by_polarisation": {"at 10° from c": 1.63, "along b": 1.72, "nearly perpendicular to the bc plane": 1.88}, "birefringence_at_long_wavelengths": 0.22, "birefringence_at_589_nm": 0.25, "abbe_number": 29, "onset_of_direct_absorption_at_1_per_μm_eV": 3.73, "onset_above_band_gap_eV": 0.05, "onset_of_direct_absorption_at_10_per_μm_eV": 4.04, "direct_absorption_at_589_nm_per_μm": 0, "efficiency_of_an_ideal_solar_cell_0.5_μm_thick_by_direct_absorption_percent": 0.3}, "ground_state": {"method": "r²SCAN+rVV10", "program": "dft", "energy_above_hull_meV_per_atom": 161, "magnetic_order": "antiferromagnetic"}, "notes_on_the_results": {"notes": ["Every transition is moved up by 1.96 eV, which makes the least direct gap 3.73 eV, as in HSE06. The band gap in HSE06 is 3.68 eV, and without phonons nothing is absorbed between the two.", "The transition across r²SCAN+rVV10's least direct gap is weak: its Kane energy 2|p|²/m is 0.01 eV, as a mean over polarisations. Several states lie at each end, and the Kane energy is summed over those at one end. The first transition at that point whose mean Kane energy is 1 eV or more lies 2.45 eV higher.", "Some polarisation reaches 1 per μm at 3.73 eV, and at 4.90 eV all of them do, a spread of 1.17 eV. The first polarisation lies nearly perpendicular to the bc plane and the last at 3° from b, 88° apart. In between, the strongest absorption falls back to 0.02 per μm, at 3.94 eV.", "Up to 11 eV, the mean ε₂, smoothed, has 5 peaks, of which the lowest in energy and the most prominent are 0.65 at 4.1 eV, 4.6 at 6.3 eV, 5.2 at 7.6 eV and 1.6 at 9.9 eV.", "The shift exceeds the gap that it corrects, so the strength of the absorption near the edge is uncertain. Where that absorption is strong, the index is uncertain too, even at long wavelengths. In a magnet one shift for all transitions is crude, and those within an ion's own shell, which colour many such crystals, are missing. Local fields would lower the index and the absorption most for light polarised perpendicular to its chains."]}, "run_times": {"this_property": ["HSE06 single point with band energies (132 atoms, 4 k-points, bands at 6 k-points, spin-polarised): 3.5 min on 32 vCPUs (AMD EPYC).", "r²SCAN+rVV10 single point with independent-particle optics (132 atoms, 50 k-points, 330 empty bands, spin-polarised): 2.5 h on 32 vCPUs (AMD EPYC).", "r²SCAN+rVV10 single point with independent-particle optics (132 atoms, 50 k-points, 1 k-point for the optics, 188 empty bands, spin-polarised): 12 min on 16 vCPUs (AMD EPYC).", "Together these used 85 vCPU-hours."]}}